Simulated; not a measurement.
{"formula": "Na2PbVBr6", "space_group": "R3", "property": "effective masses", "method": {"name": "r²SCAN+U+rVV10 without spin–orbit coupling or phonons, as the bare bands' conductivity masses, averaged over each edge's carriers at 300 K", "program": "The DFT code and BoltzTraP2 26.3.1"}, "notes": ["A carrier's mass is the harmonic mean over directions.", "The distance to the next band is the least at one k-point, among the states within 0.1 eV of the edge.", "A density-of-states mass is that of one band with both spins which would hold as many carriers.", "Spin–orbit coupling on its heavy atoms can change the masses markedly.", "The moments are held in their order, which a real crystal may have lost at 300 K. Another order, even of nearly the same energy, can halve or double a heavy mass.", "These masses can depend strongly on the U, and with the same U two codes differed by a quarter in one of our tests. Real carriers in such a crystal may hop as small polarons, which are left out.", "Coordinates of k are in the reciprocal axes of the conventional cell.", "The remaining notes are on the crystal's structure and ground state.", "In our tests on five chlorides and bromides, the gap in r²SCAN with a U was up to 1.5 eV too narrow.", "With spin–orbit coupling a gap in r²SCAN+U+rVV10 is usually too narrow, so it needn't be nearer the real one than the gap without.", "r²SCAN+U+rVV10 can choose the wrong magnetic order, or give one to a crystal that really has none."], "caution": "Some of these results are doubtful; see the notes after them.", "values": {"electron_mass_mₑ": 1.1, "electron_masses_by_direction_mₑ": {"in the ab plane": 1.1, "along c": 1.2}, "electron_density_of_states_mass_mₑ": 1.8, "effective_density_of_conduction_states_at_300_K_per_cm3": 6e+19, "conduction_bottom_at": "zone-boundary point k = (0.5, 0, 0.5)", "distance_to_the_next_conduction_band_of_its_spin_eV": 0.17, "distance_to_the_conduction_bottom_of_the_other_spin_eV": 0.45, "hole_mass_mₑ": 6.7, "hole_masses_by_direction_mₑ": {"in the ab plane": 7.4, "along c": 5.6}, "hole_density_of_states_mass_mₑ": 6.9, "effective_density_of_valence_states_at_300_K_per_cm3": 4.5e+20, "valence_top_at": "zone-boundary point k = (0, 0.5, 1)", "distance_to_the_next_valence_band_of_its_spin_eV": 0.03, "distance_to_the_valence_top_of_the_other_spin_eV": 1.16}, "structure": {"cell": {"a": 7.205, "c": 19.481}, "sites": [["Na", "3a", 0, 0, 0], ["Na", "3a", 0, 0, 0.4898], ["Pb", "3a", 0, 0, 0.1909], ["V", "3a", 0, 0, 0.6835], ["Br", "9b", 0.0132, 0.3654, 0.4244], ["Br", "9b", 0.0376, 0.662, 0.266]], "relaxed_in": "r²SCAN+U+rVV10 (U = 1 eV on V)", "starting_structure": "a calculated one from the Alexandria database"}, "ground_state": {"method": "r²SCAN+U+rVV10", "program": "dft", "energy_above_hull_meV_per_atom": 53, "magnetic_order": "ferromagnetic", "kind_of_order_is_decided_in_this_method": false}, "notes_on_the_results": {"notes": ["The remaining notes are on the crystal's structure and ground state.", "The magnetic order is undecided, since the lowest states are too close to rank with confidence. The spins lie 7.2 Å or more apart and hardly couple, so they would be paramagnetic at all but the lowest temperatures.", "The gap depends on the order: in r²SCAN+U+rVV10 and on the same k-points, another state, with opposed spins and no net moment, has a gap that is 0.21 eV wider."], "on_the_method": {"known_error": "We have no test on magnets or on bands as narrow as its holes', whose masses depend strongly on the functional and the U, and whose real carriers often hop as small polarons."}}, "run_times": {"this_property": ["r²SCAN+U+rVV10 single point with band energies, 5 runs (10 atoms, 200 k-points, spin-polarised): from 25 s (bands at 40 k-points) to 1.7 min (bands at 320 k-points) on 16 vCPUs (Intel Xeon), summing to 5.3 min.", "BoltzTraP2, band interpolation and Boltzmann transport (10 atoms, 7 bands, 555 irreducible k-points): 8 s on 4 vCPUs (AMD EPYC).", "Together these used 85 vCPU-minutes."]}}